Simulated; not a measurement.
{"formula": "Li2CuTaS4", "space_group": "Pmn2_1", "property": "effective masses", "method": {"name": "r²SCAN without spin–orbit coupling or phonons, as the bare bands' conductivity masses, averaged over each edge's carriers at 300 K", "program": "The DFT code and BoltzTraP2 26.3.1", "known_error": "We have no test on bands as narrow as its holes', whose masses depend strongly on the functional, and whose real carriers often hop as small polarons, while in our tests the electrons' masses of 12 semiconductors were 8% off HSE06's."}, "notes": ["A carrier's mass is the harmonic mean over directions.", "The distance to the next band is the least at one k-point, among the states within 0.1 eV of the edge.", "Spin–orbit coupling on its heavy atoms can change the masses markedly.", "Coordinates of k are in the reciprocal axes of the conventional cell.", "The remaining notes are on the crystal's structure and ground state.", "r²SCAN puts Cu's and Ag's filled d levels too high, so such a compound's gap is typically 0.6 to 1.1 eV too narrow, and can close."], "structure": {"cell": {"a": 7.598, "b": 6.832, "c": 6.351}, "sites": [["Li", "4b", 0.2495, 0.1688, 0], ["Cu", "2a", 0, 0.3426, 0.4969], ["Ta", "2a", 0, 0.6652, 0.002], ["S", "2a", 0, 0.3549, 0.1351], ["S", "2a", 0, 0.6529, 0.6439], ["S", "4b", 0.2496, 0.1765, 0.6113]], "relaxed_in": "r²SCAN", "starting_structure": "a calculated one from the Alexandria database"}, "values": {"electron_mass_mₑ": 1.8, "electron_masses_by_direction_mₑ": {"along a": 1.1, "along c": 2.4, "along b": 3.1}, "electron_density_of_states_mass_mₑ": 2.5, "effective_density_of_conduction_states_at_300_K_per_cm3": 9.8e+19, "conduction_bottom_at": "zone-boundary point k = (0, 0.5, 0)", "distance_to_the_next_conduction_band_eV": 0.0, "hole_mass_mₑ": 6.4, "hole_masses_by_direction_mₑ": {"along c": 4.6, "along a": 5.7, "along b": 14}, "hole_density_of_states_mass_mₑ": 9.5, "effective_density_of_valence_states_at_300_K_per_cm3": 7.3e+20, "valence_top_at": "zone-boundary point k = (0, 0.5, 0)", "distance_to_the_next_valence_band_eV": 0.0}, "ground_state": {"method": "r²SCAN", "program": "dft", "energy_above_hull_meV_per_atom": 41, "magnetic_order": "none"}, "run_times": {"this_property": ["r²SCAN single point with band energies, 6 runs (16 atoms, 36 k-points): from 9 s (bands at 39 k-points) to 40 s (bands at 320 k-points) on 16 vCPUs (Intel Xeon), summing to 2.2 min.", "r²SCAN single point with band energies (16 atoms, 36 k-points, bands at 1 k-point): 11 s on 4 vCPUs (Intel Xeon).", "BoltzTraP2, band interpolation and Boltzmann transport (16 atoms, 10 bands, 527 irreducible k-points): 13 s on 4 vCPUs (Intel Xeon).", "Together these used 37 vCPU-minutes."]}}